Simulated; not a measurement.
{"formula": "KNaS3", "space_group": "Cmc2_1", "property": "refractive index and optical absorption", "method": {"name": "r²SCAN+rVV10 by independent particles, moved to HSE06's gap, without excitons, local fields, phonons or spin–orbit coupling", "program": "dft", "known_error": "In our tests on 54 crystals with direct gaps over 1.2 eV, it missed the refractive index measured below the gap by 3% on average, while Abbe numbers were about a quarter too high, and absorption near the edge was often only half the measured."}, "notes": ["Local fields, which are strong in a molecule or a molecular ion, would lower the index most along its bonds, and can halve the birefringence.", "The onsets share the error of HSE06's gap. In our tests on 150 semiconductors to which it gave 1 to 4 eV, HSE06 missed the measured gap by 0.3 eV on average, and was up to about 1 eV too narrow in ionic ones.", "Coordinates of k are in the reciprocal axes of the conventional cell.", "The remaining notes are on the crystal's structure and ground state.", "The gap in r²SCAN+rVV10 is typically 20 to 30% too narrow, by our tests."], "values": {"refractive_index_at_long_wavelengths": 2.02, "electronic_permittivity": 4.06, "refractive_index_at_589_nm": 2.14, "refractive_index_at_589_nm_by_polarisation": {"along a": 2.41, "along b": 1.83, "along c": 2.13}, "birefringence_at_long_wavelengths": 0.463, "birefringence_at_589_nm": 0.58, "abbe_number": null, "onset_of_direct_absorption_at_1_per_μm_eV": 2.47, "onset_above_band_gap_eV": 0.13, "onset_of_direct_absorption_at_10_per_μm_eV": 3.29, "direct_absorption_at_589_nm_per_μm": 0, "efficiency_of_an_ideal_solar_cell_0.5_μm_thick_by_direct_absorption_percent": 12.0}, "structure": {"cell": {"a": 7.156, "b": 8.862, "c": 7.796}, "sites": [["K", "4a", 0, 0.0713, 0], ["Na", "4a", 0, 0.4061, 0.3006], ["S", "4a", 0, 0.2866, 0.6603], ["S", "8b", 0.2332, 0.3317, 0.8133]], "relaxed_in": "r²SCAN+rVV10", "starting_structure": "a calculated one, made by putting other elements into a structure from the Materials Project or the Crystallography Open Database and relaxing it with the learned potential PET-OMat"}, "ground_state": {"method": "r²SCAN+rVV10", "program": "dft", "energy_above_hull_meV_per_atom": 13, "magnetic_order": "none"}, "notes_on_the_results": {"notes": ["Every transition is moved up by 0.81 eV, which makes the least direct gap 2.43 eV, as in HSE06. The band gap in HSE06 is 2.34 eV, and without phonons nothing is absorbed between the two.", "The transition across r²SCAN+rVV10's least direct gap, at the zone-boundary point k = (0, 1, 0), is weak: its Kane energy 2|p|²/m is 0.18 eV, as a mean over polarisations (0.00 along a, 0.00 along b and 0.55 along c). The first transition at that point whose mean Kane energy is 1 eV or more lies 2.50 eV higher.", "Some polarisation reaches 1 per μm at 2.43 eV, and at 2.89 eV all of them do, a spread of 0.46 eV. By axis, it is first reached at 2.61 eV along a, 2.89 eV along b and 2.43 eV along c.", "Up to 9 eV, the mean ε₂, smoothed by 0.1 eV, has peaks of 3.1 at 4.9 eV, 5.9 at 7.3 eV and 6.0 at 8.5 eV.", "The mean index rises by 0.1607 from 656 to 486 nm, for an Abbe number of 7.1, which doesn't count, since the crystal absorbs at or near those wavelengths.", "Sunlight (AM1.5G) offers 8.3 mA/cm² above the band gap of 2.34 eV, of which a film 500 nm thick on a mirror, with no reflection at its front, absorbs 6.4 by direct transitions. With only the radiative loss of a perfect absorber with that gap, a film's efficiency would be 12.0%."]}, "run_times": {"this_property": ["HSE06 single point with band energies (10 atoms, 45 k-points, bands at 6 k-points): 9 s on 16 vCPUs (AMD EPYC).", "r²SCAN+rVV10 single point with independent-particle optics (10 atoms, 72 k-points, 36-point k-mesh for the optics, 82 bands, k·p interpolation between the k-points): 52 s on 4 vCPUs (Intel Xeon).", "r²SCAN+rVV10 single point with independent-particle optics (10 atoms, 72 k-points, 1 k-point for the optics, 18 empty bands): 33 s on 4 vCPUs (Intel Xeon).", "Together these used 8.1 vCPU-minutes."]}}